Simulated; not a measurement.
{"material": "NbPt₂ on diamond(111)", "family": "contacts to diamond", "design": {"semiconductor": "diamond", "face": "(111)", "contact": "NbPt2", "termination": null}, "name": "NbPt₂ on diamond(111)", "semiconductor": "diamond", "semiconductor_face": "(111)", "contact": "NbPt2", "contact_structure": "relaxed from COD 1523673", "contact_space_group": "Immm", "spin": "none, so any magnetic order is left out", "terminating_element": null, "segregated_element": null, "method": "Periodic cells of alternating semiconductor and contact, each with two interfaces and its own orientation of the contact, which takes the strain. The learned potential PET-MAD chose each cell's endings and arrangement. Our DFT code then relaxed all but the semiconductor's middle in r²SCAN (PAW, 480 eV). A barrier joins r²SCAN's Fermi level to the bulk's HSE06 band edges through the electrostatic potential in that middle, with spin–orbit coupling in the valence edge. It and the interface energy are means of the cell's two interfaces. The interface energy is against the bulk semiconductor and the strained contact, whose strain energy is the learned potential's, at the chemical potentials given, and against the pure element for any added atoms. A relaxation has settled once its forces are under 0.12 eV/Å and the next step promises under 0.03 eV, or once they are under 0.35 eV/Å and two steps have gained under 0.03 eV.", "check_against_measurements": {"summary": "This method failed its comparison with measurements on such contacts. Against published hole barriers of 38 contacts on bare or terminated diamond, it was 0.62 eV off (root mean square), and 0.31 eV too high on average. The difference between two contacts or terminations was 0.66 eV off, which ties with the 0.67 eV of predicting none. Compounds and interface energies are unchecked. That comparison came before terminated faces were made to keep their order, and a rerun of most of those cases was no better. The calculated gap is 5.30 eV, against a measured 5.47 (as quoted by Baumann and Nemanich, Journal of Applied Physics 83, 2072, 1998). So these values are this method's, and aren't known to be a real contact's.", "properties": {}}, "notes": ["with one cell, the barrier is that of the arrangement found, and another search could give a different one", "every interface is clean and at 0 K; the search lets the outer 3 to 4 Å of each crystal mix, which for a reactive metal can take up most or all of the contact, as that may be only 11 Å thick", "the search is short and can miss the lowest arrangement, and the barriers have no image lowering or band bending", "the k-mesh is shifted to leave out the zone's centre, so states at a band's very edge aren't sampled; a negative barrier means that the Fermi level lies in the band, and its size is rough", "VASP supplied the band edges' small steps from the k-mesh to the true extrema, and the spin–orbit shift"], "electron_barrier_eV": 4.26, "hole_barrier_eV": 1.04, "hse06_band_gap_eV": 5.3, "interface_energy_J_per_m2": 3.22, "values_are": "means over the cells", "cells_without_a_result": 0, "barrier_standard_error_eV": 0.14, "barrier_standard_error_is": "from the 0.14 eV by which such a contact's cells usually scatter", "chemical_potentials_against_the_elements_eV": {"C": 0.0, "Nb": -1.16, "Pt": -0.58}, "cells": [{"contact_face": "(110)", "contact_strains_percent": [3.6, 2.4], "area_angstrom2": 22.0, "formula": "C72Nb8Pt10", "electron_barrier_eV": 4.26, "hole_barrier_eV": 1.04, "interface_energy_J_per_m2": 3.22, "k_mesh": [6, 6, 1], "largest_force_eV_per_angstrom": 0.282, "relaxation_settled": true, "thickest_mixed_layer_angstrom": 0.0, "contact_atoms": 18, "contact_atoms_over_3.6_angstrom_from_the_semiconductors": 12, "structure_from_the_learned_potential": {"lattice_angstrom": [[5.035, 0.0, 0.0], [-2.518, 4.361, 0.0], [-2.326, 0.558, 32.28]], "species": ["Nb", "Pt", "Pt", "Pt", "Nb", "Nb", "C", "C", "C", "C", "C", "C", "C", "C", "C", "C", "C", "C", "C", "C", "C", "C", "C", "C", "C", "C", "C", "C", "C", "C", "C", "C", "C", "C", "C", "C", "C", "C", "C", "C", "C", "C", "C", "C", "C", "C", "C", "C", "C", "C", "C", "C", "C", "C", "C", "C", "C", "C", "C", "C", "C", "C", "C", "C", "C", "C", "C", "C", "C", "C", "C", "C", "C", "C", "C", "C", "C", "C", "Nb", "Nb", "Pt", "Pt", "Pt", "Nb", "Nb", "Pt", "Pt", "Nb", "Pt", "Pt"], "cartesian_positions_angstrom": [[-0.834, 1.565, -12.804], [1.784, 2.996, -12.706], [1.656, 0.186, -12.685], [0.033, 2.94, -10.594], [2.501, 1.433, -10.35], [2.498, 4.33, -10.352], [3.782, 0.726, -8.476], [1.258, 0.718, -8.47], [-0.003, 2.906, -8.471], [2.515, 2.919, -8.467], [2.522, 1.455, -7.996], [0.002, 1.461, -7.978], [1.25, 3.633, -7.97], [-1.25, 3.628, -7.97], [0.003, 1.458, -6.418], [1.258, 3.637, -6.412], [2.521, 1.454, -6.424], [-1.257, 3.634, -6.411], [1.26, 2.186, -5.912], [0.0, 4.359, -5.909], [3.781, 2.183, -5.909], [5.035, 0.003, -5.907], [1.26, 2.18, -4.369], [-0.001, 4.364, -4.368], [2.518, 4.363, -4.364], [-1.261, 2.181, -4.369], [1.258, 0.728, -3.854], [-0.001, 2.907, -3.855], [3.777, 0.729, -3.852], [2.517, 2.909, -3.858], [1.259, 0.727, -2.313], [0.0, 2.907, -2.313], [3.777, 0.727, -2.313], [2.518, 2.907, -2.313], [2.518, 1.454, -1.799], [1.259, 3.634, -1.799], [0.0, 1.454, -1.799], [-1.259, 3.634, -1.799], [2.518, 1.454, -0.257], [1.259, 3.634, -0.257], [0.0, 1.454, -0.257], [-1.259, 3.634, -0.257], [-1.259, 2.18, 0.257], [-2.518, 4.361, 0.257], [1.259, 2.18, 0.257], [0.0, 4.361, 0.257], [-1.259, 2.18, 1.799], [-2.518, 4.361, 1.799], [1.259, 2.18, 1.799], [0.0, 4.361, 1.799], [0.0, 2.907, 2.313], [1.259, 0.727, 2.313], [2.518, 2.907, 2.313], [3.777, 0.727, 2.313], [-0.0, 2.907, 3.851], [1.259, 0.727, 3.86], [2.517, 2.909, 3.853], [3.772, 0.729, 3.85], [1.256, 3.638, 4.363], [2.517, 1.458, 4.364], [-1.258, 3.631, 4.363], [-0.005, 1.456, 4.364], [1.254, 3.633, 5.903], [2.513, 1.456, 5.907], [-1.26, 3.63, 5.907], [-0.001, 1.452, 5.91], [-2.517, 4.355, 6.414], [-1.26, 2.173, 6.421], [-0.003, 4.359, 6.417], [1.255, 2.178, 6.414], [2.513, 0.004, 7.976], [0.01, -0.003, 7.975], [1.258, 2.169, 7.971], [-1.259, 2.176, 7.997], [3.783, 0.715, 8.47], [1.262, 0.73, 8.468], [0.007, 2.909, 8.468], [2.509, 2.9, 8.468], [1.288, 3.654, 10.355], [-1.24, 2.197, 10.35], [1.219, 0.687, 10.588], [-0.399, 3.445, 12.69], [4.509, 0.631, 12.708], [2.091, 2.062, 12.805], [0.329, 2.089, 15.028], [2.855, 3.529, 14.997], [2.851, 0.658, 15.006], [3.636, 2.099, 17.253], [1.112, 3.529, 17.278], [1.109, 0.656, 17.287]]}, "structure_relaxed_in_r2scan": {"lattice_angstrom": [[5.035, 0.0, 0.0], [-2.518, 4.361, 0.0], [-2.159, 0.599, 32.225]], "species": ["Nb", "Pt", "Pt", "Pt", "Nb", "Nb", "C", "C", "C", "C", "C", "C", "C", "C", "C", "C", "C", "C", "C", "C", "C", "C", "C", "C", "C", "C", "C", "C", "C", "C", "C", "C", "C", "C", "C", "C", "C", "C", "C", "C", "C", "C", "C", "C", "C", "C", "C", "C", "C", "C", "C", "C", "C", "C", "C", "C", "C", "C", "C", "C", "C", "C", "C", "C", "C", "C", "C", "C", "C", "C", "C", "C", "C", "C", "C", "C", "C", "C", "Nb", "Nb", "Pt", "Pt", "Pt", "Nb", "Nb", "Pt", "Pt", "Nb", "Pt", "Pt"], "cartesian_positions_angstrom": [[-0.843, 1.546, -12.771], [1.78, 2.967, -12.695], [1.626, 0.137, -12.676], [0.042, 2.942, -10.612], [2.495, 1.432, -10.369], [2.517, 4.306, -10.368], [3.796, 0.72, -8.494], [1.249, 0.711, -8.486], [-0.004, 2.897, -8.474], [2.518, 2.921, -8.484], [2.519, 1.45, -8.001], [0.002, 1.457, -7.979], [1.249, 3.629, -7.986], [-1.249, 3.623, -7.978], [-0.001, 1.46, -6.418], [1.257, 3.638, -6.423], [2.514, 1.46, -6.426], [-1.265, 3.638, -6.42], [1.256, 2.187, -5.909], [-0.003, 4.364, -5.924], [3.773, 2.186, -5.914], [5.031, 0.006, -5.908], [1.256, 2.184, -4.361], [-0.003, 4.368, -4.376], [2.514, 4.369, -4.363], [-1.264, 2.185, -4.366], [1.26, 0.73, -3.853], [-0.005, 2.915, -3.858], [3.769, 0.733, -3.854], [2.514, 2.913, -3.854], [1.259, 0.727, -2.313], [0.0, 2.907, -2.313], [3.777, 0.727, -2.313], [2.518, 2.907, -2.313], [2.518, 1.454, -1.799], [1.259, 3.634, -1.799], [0.0, 1.454, -1.799], [-1.259, 3.634, -1.799], [2.518, 1.454, -0.257], [1.259, 3.634, -0.257], [0.0, 1.454, -0.257], [-1.259, 3.634, -0.257], [-1.259, 2.18, 0.257], [-2.518, 4.361, 0.257], [1.259, 2.18, 0.257], [0.0, 4.361, 0.257], [-1.259, 2.18, 1.799], [-2.518, 4.361, 1.799], [1.259, 2.18, 1.799], [0.0, 4.361, 1.799], [0.0, 2.907, 2.313], [1.259, 0.727, 2.313], [2.518, 2.907, 2.313], [3.777, 0.727, 2.313], [-0.003, 2.905, 3.854], [1.258, 0.722, 3.859], [2.515, 2.905, 3.854], [3.769, 0.727, 3.854], [1.256, 3.633, 4.367], [2.514, 1.455, 4.371], [-1.261, 3.627, 4.369], [-0.004, 1.45, 4.36], [1.258, 3.634, 5.913], [2.512, 1.452, 5.918], [-1.262, 3.633, 5.916], [-0.0, 1.448, 5.908], [-2.518, 4.36, 6.424], [-1.259, 2.177, 6.426], [-0.004, 4.361, 6.42], [1.252, 2.18, 6.419], [2.513, 0.009, 7.979], [0.012, 0.004, 7.986], [1.26, 2.174, 7.98], [-1.258, 2.182, 8.001], [3.78, 0.712, 8.485], [1.266, 0.734, 8.474], [0.013, 2.92, 8.486], [2.502, 2.911, 8.494], [1.261, 3.687, 10.368], [-1.233, 2.2, 10.369], [1.22, 0.691, 10.612], [-0.368, 3.495, 12.678], [4.515, 0.665, 12.695], [2.101, 2.087, 12.772], [0.374, 2.142, 15.021], [2.906, 3.549, 14.979], [2.922, 0.687, 14.988], [3.753, 2.089, 17.207], [1.208, 3.544, 17.237], [1.223, 0.681, 17.246]]}}], "notes_on_the_results": {"notes": ["the chemical potentials given are in the middle of the range that the two crystals allow; the search could add or remove atoms at those, as if from a reservoir, and the interface energy includes what that gained; had the two crystals been their only source, with pure elements left over, the same cells would give about 4.5 J/m², or less if those elements reacted in turn"]}, "run_times": ["structure search with the learned potential PET-MAD, 5 runs (90 to 232 atoms): 354 to 2,201 s each on 16 vCPUs (AMD EPYC, Intel Xeon).", "r²SCAN relaxation in our DFT code (90 atoms): 132 s on 16 vCPUs (AMD EPYC).", "r²SCAN single point in our DFT code (90 atoms): 83 s on 16 vCPUs (AMD EPYC)."]}